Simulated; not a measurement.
{"formula": "CsCuZrTe2S", "space_group": "Cmcm", "property": "effective masses", "method": {"name": "r²SCAN+rVV10 without spin–orbit coupling or phonons, as the bare bands' conductivity masses, averaged over each edge's carriers at 300 K", "program": "The DFT code and BoltzTraP2 26.3.1", "known_error": "Our tests don't cover masses that fail their checks, or that are from a gap under 0.1 eV."}, "notes": ["Carrier masses, by BoltzTraP2 on the DFT code's bands in r²SCAN+rVV10 without spin–orbit coupling, whose gap is 0.07 eV. They are averaged over the carriers in all of a band edge's valleys at 300 K, with one relaxation time. The figures in these notes are only a guide, and aren't given as values.", "The remaining notes are on the crystal's structure and ground state.", "r²SCAN+rVV10 puts Cu's and Ag's filled d levels too high, so such a compound's gap is typically 0.6 to 1.1 eV too narrow, and can close."], "caution": "Some of these results are doubtful; see the notes after them.", "structure": {"cell": {"a": 4.011, "b": 16.628, "c": 10.243}, "sites": [["Cs", "4c", 0, 0.2726, 0.25], ["Cu", "4c", 0, 0.5254, 0.25], ["Zr", "4a", 0, 0, 0], ["Te", "8f", 0, 0.3782, 0.5532], ["S", "4c", 0, 0.9537, 0.25]], "relaxed_in": "r²SCAN+rVV10", "starting_structure": "a calculated one from the Open Quantum Materials Database"}, "values": {"electron_mass_mₑ": null, "hole_mass_mₑ": null}, "ground_state": {"method": "r²SCAN+rVV10", "program": "dft", "energy_above_hull_meV_per_atom": 28, "magnetic_order": "none"}, "notes_on_the_results": {"notes": ["Electrons, whose edge lies at Γ: 0.095 mₑ along a, 2.60 along b and 4.92 along c, with a harmonic mean of 0.27. Their density-of-states mass, with all bands and valleys, is 0.84 mₑ. At the edge's own wavevector, the next band lies 0.15 eV higher. Among the states within 0.1 eV of the edge, that vertical distance falls to zero.", "Holes, whose edge lies at Γ: 0.079 mₑ along a, 1.07 along c and 6.02 along b, with a harmonic mean of 0.22. Their density-of-states mass, with all bands and valleys, is 0.64 mₑ. At the edge's own wavevector, the next band lies 0.35 eV lower. Among the states within 0.1 eV of the edge, that vertical distance falls to about 0.26 eV.", "With a gap under 0.1 eV the masses are unsure, since a slight error in the levels could close it, or change a light mass greatly.", "The remaining notes are on the crystal's structure and ground state.", "Spin–orbit coupling takes the ground state's density of states at the Fermi level from 0.00 to 0.02 per eV per atom."]}, "run_times": {"this_property": ["r²SCAN+rVV10 single point with band energies, 6 runs (12 atoms, 144 k-points): from 9 s (bands at 249 k-points) to 38 s (bands at 320 k-points) on 16 vCPUs, summing to 2.3 min.", "BoltzTraP2, band interpolation and Boltzmann transport (12 atoms, 5 bands, 495 irreducible k-points): 11 s on 4 vCPUs (AMD EPYC).", "Together these used 38 vCPU-minutes."]}}